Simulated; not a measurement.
{"formula": "AgMnVO4", "space_group": "Pnma", "property": "lattice thermal conductivity", "of": {"temperature_K": 300}, "method": {"name": "the phonons' Boltzmann equation with three-phonon, four-phonon and isotope scattering but none by spins, and wave-like tunnelling between branches, on forces from r²SCAN+U", "program": "The DFT code, phono3py 4.13 and FourPhonon 1.3, with our own scripts for the force constants", "known_error": "In our tests near 300 K, some in PBEsol, crystals that were too anharmonic for this method or had imaginary modes came out at 0.3 to 4 times the measured value."}, "notes": ["The crystal is taken as perfectly ordered, and any mixing of its elements on one kind of site, as in a solid solution, would usually lower the conductivity, and greatly if their masses differ widely.", "An element's sites are numbered in the order in which the structure lists them.", "Wavevectors q are in the reciprocal axes of the conventional cell.", "The remaining notes are on the crystal's structure and ground state.", "In our tests on oxides, the gap in r²SCAN with a U missed measured ones by 0.5 eV on average, and was about as often too wide as too narrow.", "r²SCAN+U can choose the wrong magnetic order, or give one to a crystal that really has none."], "caution": "Some of these results are doubtful; see the notes after them.", "values": {"conductivity_W_per_m_K": null}, "structure": {"cell": {"a": 9.572, "b": 6.827, "c": 5.363}, "sites": [["Ag", "4c", 0.15, 0.25, 0.4983], ["Mn", "4a", 0, 0, 0], ["V", "4c", 0.3219, 0.25, 0.0198], ["O", "4c", 0.1383, 0.25, 0.0575], ["O", "4c", 0.3814, 0.25, 0.713], ["O", "8d", 0.1153, 0.552, 0.6757]], "relaxed_in": "r²SCAN+U (U = 1.7 eV on Mn and 1 eV on V)", "starting_structure": "a calculated one from the Materials Project"}, "ground_state": {"method": "r²SCAN+U", "program": "dft", "energy_above_hull_meV_per_atom": 11, "magnetic_order": "antiferromagnetic"}, "notes_on_the_results": {"notes": ["The conductivity isn't settled, since at 300 K the calculated widths of its phonons are on average 12.4% of their frequencies, and we trust this perturbation theory only up to 8%. The fitted force constants give no imaginary phonon.", "The solution itself came to 1.01 W/(m K), as a mean over directions. That and the figures below may be far off, and count as no values. In our tests, crystals that were too anharmonic mostly came out at 0.4 to 0.9 times their measured conductivities, but CuI at 4 times. The force constants were fitted to the forces in 26 randomly displaced supercells, with Born charges found by perturbation theory with PBEsol+U, on the crystal as relaxed in that, with a U of 3.9 eV on Mn and 2.4 eV on V.", "By direction, the solution came to 1.09 W/(m K) along a, 1.06 along b and 0.87 along c.", "The forces are those of the antiferromagnetic state that was calculated, at 0 K. Its spins then have less symmetry than the crystal, so the fit averages the force constants over their domains, and misses the harmonic forces by 0.2%. Heat that the spins carry is left out, and so is their scattering of phonons. That scattering would lower the lattice's part, above all where the spins are disordered. In our test at 300 K, MnF₂, MnO and MnTe, and NiO and Fe₂O₃ with a U, came out at 0.7 to 1.4 times their measured conductivities, but Cr₂O₃ at 3.4 times.", "The heat capacity is 2.62 MJ/(m³ K). In displacements as large as classical thermal motion's, the cubic forces are 17% of the harmonic ones. The strongest bonds set that figure, which says little of a loosely held atom. Over all the modes, most of which carry little heat, the phonons' widths are on average 12.4% of their frequencies. Four-phonon collisions make 22% of the scattering of those that carry the heat.", "Half of the heat is carried by phonons below 58 cm⁻¹, and nine tenths below 368, in a spectrum that reaches 882 and whose widest gap runs from 436 to 683. Half is carried by free paths of over 1.5 nm, in modes that hold 1.6% of the heat capacity. Half is carried by phonons that are faster than 1.9 km/s, and half by those that live longer than 1.3 ps. These medians follow whichever modes still carry the heat, so more scattering can raise them.", "By frequency, in steps of 100 cm⁻¹ from zero, the shares of the heat are 62, 15, 9, 6, 1, 0, 0 and 5%, with 2% above 800. By branch, counted from the lowest at each wavevector, the first 6 carry 10, 20, 15, 5, 1 and 2%, and the other 78 together 47%.", "These are the 8 modes with the largest shares of the heat on this mesh of 175 wavevectors, each with its number of equivalent wavevectors, its frequency, speed and lifetime, and their joint share: branch 3 at q = (1/5, 0, 0), ×2, 36 cm⁻¹, 4.6 km/s, 15 ps, 12.0%; branch 2 at q = (0, 1/5, 1/7), ×4, 35 cm⁻¹, 2.4 km/s, 12 ps, 6.4%; branch 4 at q = (0, 0, 1/7), ×2, 48 cm⁻¹, 4.9 km/s, 3.2 ps, 4.0%; branch 2 at q = (1/5, 0, 0), ×2, 18 cm⁻¹, 2.5 km/s, 11 ps, 2.6%; branch 1 at q = (1/5, 0, 0), ×2, 18 cm⁻¹, 2.4 km/s, 11 ps, 2.3%; branch 2 at q = (1/5, 1/5, 1/7), ×8, 39 cm⁻¹, 2.3 km/s, 2.4 ps, 2.0%; branch 2 at q = (1/5, 1/5, 0), ×4, 31 cm⁻¹, 2.3 km/s, 3.9 ps, 2.0%; branch 2 at q = (0, 1/5, 0), ×2, 23 cm⁻¹, 2.2 km/s, 6.3 ps, 1.8%. The modes nearest Γ also stand for the longer waves that the mesh misses, so their shares, and those of the lowest frequencies, depend on the mesh. The four-phonon rates are sampled at random, so the lifetime and share of a mode that is scattered mostly that way can be far off.", "It would be 18% higher without four-phonon scattering, the same with one isotope of each element, and the same by relaxation times, which treat every collision as resisting the flow. Tunnelling between modes gives 51% of it, or 0.51 W/(m K), which is left out of the shares of the heat above. Our own correction for the longest sound waves, which phono3py's mesh samples poorly, gives 6% of the conductivity. In grains of 100 nm, whose walls scatter every phonon, it is 0.95 W/(m K), or 94% as much. That includes 0.51 W/(m K) of tunnelling, which was calculated again with the walls' scattering added to the modes' widths. Of the heat in those grains, tunnelling aside, half is carried below 69 cm⁻¹ and nine tenths below 389, and the lowest three branches carry 39%. With tunnelling, the conductivity within such a grain is 0.98 W/(m K) along a, 1.04 along b and 0.84 along c. Tunnelling isn't calculated again for the mean values without four-phonon scattering and with one isotope of each element, but is held at 0.51 W/(m K).", "By the fitted force constants, the lowest optical mode at Γ is 46 cm⁻¹, moving the atoms mostly along b, with 57% of its kinetic energy on Ag, 24% on Mn and 16% on O (13% on O3); and the lowest mode of the waves that double the cell, at q = (0, 0, 1/2), is 34 cm⁻¹, moving the atoms mostly along b, with 48% of its kinetic energy on Ag, 34% on Mn and 13% on O. Under 40 cm⁻¹ the fit can be off by tens of cm⁻¹, and can hide a weak instability. A mode can be low because its atoms are heavy, so these shares needn't show which atom is held most loosely.", "At 300 K its phonons are strongly damped. Heat then also shifts their frequencies, which is left out, and can change the value by a third or more.", "A separate calculation of its harmonic spectrum, by frozen waves, found no imaginary mode at its own wavevectors."]}, "run_times": {"this_property": ["Drawing of randomly displaced supercells: 3 s on 4 vCPUs (AMD EPYC).", "r²SCAN+U single point, 25 runs (spin-polarised): from 37 s (168 atoms, 2 k-points) to 5.6 min (280 atoms, 4 k-points) on 16 vCPUs, summing to 51 min.", "r²SCAN+U single point (280 atoms, 1 k-point, spin-polarised): 5 s on one H100 GPU.", "r²SCAN+U single point, 4 runs (spin-polarised): from 2.8 min (168 atoms, 2 k-points) to 8.0 min (224 atoms, 1 k-point) on 4 vCPUs, summing to 19 min.", "PBEsol+U single point, 2 runs (56 atoms, spin-polarised): 2.2 min (16 k-points) and 4.8 min (60 k-points) on 4 vCPUs (Intel Xeon Platinum 8488C).", "PBEsol+U relaxation (56 atoms, 16 k-points, spin-polarised, 6 steps): 6 s on one H100 GPU.", "PBEsol+U single point with band energies (56 atoms, 60 k-points, bands at 41 k-points, spin-polarised): 7 s on one H100 GPU.", "PBEsol+U single point with band energies (56 atoms, 60 k-points, bands at 21 k-points, spin-polarised): 2.4 min on 16 vCPUs (Intel Xeon).", "PBEsol+U single point with band energies (56 atoms, 60 k-points, bands at 7 k-points, spin-polarised): 3.5 min on 4 vCPUs (Intel Xeon 6975P-C).", "PBEsol+U DFPT permittivity and Born charges with their ground state (56 atoms, 24 k-points, 96-point k-mesh for the field's response in a reduced basis, spin-polarised): 14 min on 32 vCPUs (AMD EPYC).", "phono3py and FourPhonon, phonon Boltzmann transport with three-phonon scattering and randomly sampled four-phonon processes, after a fit of force constants to given forces (28 atoms, 175 three-phonon q-points): 7.9 min on 16 vCPUs (AMD EPYC).", "Together these used 26 vCPU-hours and 17 s of an H100."]}}